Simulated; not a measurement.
{"formula": "ScZrTi2As2", "space_group": "I4mm", "property": "surface energy and work function", "of": {"face": "(1 0 3)", "terminations": ["As, with Zr at 1.09 Å beneath it as cut", "Ti, with As at 0.32 Å and Sc at 1.39 Å beneath it as cut"]}, "method": {"name": "r²SCAN on a slab", "program": "dft", "known_error": "In our r²SCAN tests on four faces of Fe and Ni, work functions were 0.25 to 1.0 eV too low, and Fe's mean surface energy matched measurement; other magnets' are untested."}, "notes": ["The slab was started in the crystal's magnetic order, and no other was tried at the face.", "The surface stress is rough: in our test on one face of a metal, it went from 0.8 to 1.9 N/m with the mesh and the thickness.", "The moments are sizes, for each element's outermost atoms, however deep those lie. Each is within a sphere whose radius is about 0.4 of its atom's shortest bond, so a change in that bond at the face changes the value by that alone.", "The slab's two sides differ, so its energy and stress are their means, and any pair of numbers is in the order of the terminations.", "The slab is bare and stoichiometric. A learned potential (PET-OMat) chose its cut and starting positions, from which r²SCAN relaxed it, with its middle held. A reconstruction may have been missed, and no other thickness was tried."], "caution": "The crystal's structure or ground state is in some doubt; see the notes after the results.", "structure": {"cell": {"a": 3.799, "c": 14.786}, "sites": [["Sc", "2a", 0, 0, 0], ["Zr", "2a", 0, 0, 0.3566], ["Ti", "4b", 0, 0.5, 0.1793], ["As", "2a", 0, 0, 0.5476], ["As", "2a", 0, 0, 0.8103]], "relaxed_in": "r²SCAN", "starting_structure": "a calculated one, made by putting other elements into a structure from the Materials Project or the Crystallography Open Database and relaxing it with the learned potential PET-OMat", "slab": {"atoms": 48, "thickness_A": 12.0, "surface_cell": {"a": 7.6, "b": 9.53, "gamma": 78.5}}}, "values": {"mean_surface_energy_J_per_m2": 1.83, "work_function_eV": [3.96, 3.68], "mean_tensile_surface_stress_averaged_over_directions_N_per_m": 1.5, "outer_atoms_move_out_from_slab_middle_A": [{"As": -0.08}, {"Ti": -0.06}], "moment_within_spheres_of_topmost_atoms_μB": [{"Ti": 0.91}, {"Ti": 1.33}], "their_moment_within_spheres_in_the_crystal_μB": [{"Ti": 0.55}, {"Ti": 0.55}]}, "ground_state": {"method": "r²SCAN", "program": "dft", "energy_above_hull_meV_per_atom": 0, "magnetic_order": "antiferromagnetic"}, "notes_on_the_results": {"notes": ["The cut breaks 8.5 Sc–As (2.77 to 2.82 Å), 8.5 Sc–Ti (3.26 Å), 8.5 Zr–As (2.77 to 2.84 Å), 5.6 Sc–Zr (3.42 to 3.43 Å), 5.6 Ti–As (2.71 to 2.72 Å), 5.6 Ti–Ti (2.65 to 2.73 Å), 2.8 Zr–Ti (3.23 to 3.24 Å) and 2.8 Zr–Zr (3.80 Å) bonds per nm², for the two new faces together.", "Another cut of this face gives 1.84 J/m², as the mean of its two sides.", "The remaining notes are on the crystal's structure and ground state.", "Only some starts reach its moments, and DFT often gives such a metal moments that the real one lacks, so this one's may not be real.", "In its magnetic order, a distortion shifts atoms by up to 0.03 Å, which is averaged out in the structure that is given."]}, "run_times": {"this_property": ["The learned potential PET-OMat, first guess at the structure, which DFT may not use (24 atoms): 11 s on 4 vCPUs (AMD EPYC).", "The learned potential PET-OMat, screening and relaxations of candidate slabs, 3 runs (at most 96 atoms): from 91 s (1 face) to 3.0 min (10 faces) on 16 vCPUs, summing to 6.1 min.", "r²SCAN relaxation in a fixed cell (48 atoms, 25 k-points, spin-polarised, cell with vacuum, 5 steps): 18 s on one H100 GPU.", "r²SCAN single point, 2 runs (spin-polarised): 3.9 min (24 atoms, 576 k-points) and 6.8 min (48 atoms, 64 k-points, cell with vacuum) on 16 vCPUs (AMD EPYC).", "r²SCAN relaxation in a fixed cell, 4 runs (48 atoms, spin-polarised, cell with vacuum): from 5.3 min (25 k-points, 6 steps) to 25 min (20 k-points, 8 steps) on 16 vCPUs, summing to 70 min.", "r²SCAN single point, 6 runs (spin-polarised): from 5.4 min (24 atoms, 528 k-points) to 20 min (48 atoms, 56 k-points, cell with vacuum) on 16 vCPUs, summing to 79 min.", "Together these used 44 vCPU-hours and 18 s of an H100.", "These runs were for 5 cuts of its faces together."]}}